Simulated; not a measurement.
{"formula": "Nb4CAs2", "space_group": "Pbam", "property": "relaxed structure and formation energy", "method": {"name": "r²SCAN", "program": "dft", "known_error": "On compounds other than oxides and halides in our tests, it missed measured formation enthalpies by 0.06 eV per atom and volumes by 1.6% on average. Its competing phases and elements may have used any of our builds. Put on one zero, their energies agreed within 0.13 meV per atom in nine of ten, but about one magnetic run in fifty ended in another state."}, "notes": ["A learned potential took the relaxation's first steps, and DFT finished it. No distortion of lower symmetry was looked for, except any that an order of spins or orbitals brings, so the crystal may be unstable against one.", "The hull is built from a list of measured and predicted phases of these elements, in the same method. Most of those were relaxed by a learned potential and then loosely by DFT, which in a few left the potential's cell as it was.", "In our tests the cohesive energies of 22 transition metals missed by 0.4 eV per atom on average, and a compound carries its elements' errors in proportion.", "The states at the Fermi level are averaged over about 0.1 eV.", "A label such as Nb1 counts that element's sites, in the structure's order.", "Our list of phases has no other structure of this formula, so none was compared."], "values": {"formation_energy_eV_per_atom": -0.655, "energy_above_hull_meV_per_atom": 59, "cohesive_energy_eV_per_atom": 6.24, "band_gap_eV": 0.0, "states_at_fermi_level_per_eV_per_atom": 0.42, "unenhanced_sommerfeld_coefficient_mJ_per_K2_per_mol_of_atoms": 0.99, "density_g_per_cm3": 7.9, "volume_Å3_per_atom": 16.02, "magnetic_order": "none", "dimensions_of_bonding": 3, "is_polar": false, "nearest_neighbours_Å": {"Nb–C": 2.15, "Nb–As": 2.62}, "neighbours": {"Nb1": "1 C at 2.15 Å, 4 As (2 at 2.62 and 2 at 2.64 Å) and 10 Nb at 3.00 to 3.48 Å", "Nb2": "2 C at 2.23 Å (98° apart), 3 As (2 at 2.68 and 1 at 2.92 Å) and 9 Nb at 2.92 to 3.36 Å", "C": "6 Nb (2 at 2.15 and 4 at 2.23 Å)", "As": "7 Nb at 2.62 to 2.92 Å"}, "lowest_mixture_of_other_formulas": [{"formula": "Nb3CAs2", "space_group": "P6_3/mmc", "share_of_atoms": 0.468, "formation_energy_eV_per_atom": -0.782, "structure_is_from": "our own calculations"}, {"formula": "Nb2As", "space_group": "Pnnm", "share_of_atoms": 0.39, "formation_energy_eV_per_atom": -0.64, "structure_is_by_analogy": true}, {"formula": "Nb6C5", "space_group": "C2/m", "share_of_atoms": 0.143, "formation_energy_eV_per_atom": -0.699, "structure_is_from": "the Materials Project"}], "energy_above_that_mixture_meV_per_atom": 59}, "structure": {"cell": {"a": 6.628, "b": 10.059, "c": 3.363}, "sites": [["Nb", "4g", 0.1234, 0.198, 0], ["Nb", "4h", 0.1945, 0.9322, 0.5], ["C", "2a", 0, 0, 0], ["As", "4h", 0.0778, 0.6521, 0.5]], "relaxed_in": "r²SCAN", "before_relaxation": {"source": "a calculated one from the Alexandria database", "space_group": "Pbam", "cell": {"a": 6.706, "b": 10.093, "c": 3.362}, "sites": [["Nb", "4g", 0.1264, 0.1978, 0], ["Nb", "4h", 0.1932, 0.9317, 0.5], ["C", "2a", 0, 0, 0], ["As", "4h", 0.075, 0.6504, 0.5]]}}, "notes_on_the_results": {"notes": ["Through its 1 C and 4 As, Nb1 shares edges with 10 Nb, and corners with 9 Nb (Nb–C/As–Nb 134 to 180°). Through its 2 C and 3 As, Nb2 shares edges with 8 Nb, and corners with 12 Nb (Nb–C/As–Nb 98 to 180°).", "The formation energy is relative to bcc Nb, graphite and black As (not its usual form).", "No lower state came from starting with parallel spins."]}, "run_times": {"relaxation_and_ground_state": ["The learned potential PET-MAD, first guess at the structure, which DFT may not use (14 atoms): 15 s on 4 vCPUs (AMD EPYC).", "r²SCAN single point, 2 runs (14 atoms): 22 s (48 k-points, spin-polarised) and 25 s (162 k-points, light settings) on 4 vCPUs (Intel Xeon).", "r²SCAN single point, 3 runs (14 atoms): from 11 s (162 k-points, spin-polarised, light settings) to 18 s (384 k-points) on 16 vCPUs (Intel Xeon), summing to 41 s.", "r²SCAN relaxation, 2 runs (14 atoms): 11 s (384 k-points, 4 steps) and 24 s (192 k-points, 7 steps) on 16 vCPUs.", "r²SCAN single point with band energies (14 atoms, 210 k-points, bands at 198 k-points): 15 s on 16 vCPUs (AMD EPYC).", "Together these used 28 vCPU-minutes."]}}